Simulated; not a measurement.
{"property": "the formation energy of a kink in a step, from a kinked vicinal face", "crystal": "fcc Cu", "terrace": "(111)", "step": "the B step (close-packed, with a triangular microfacet)", "kinked_faces": "(13 15 7)", "series": ["Kinks in the B step (close-packed, with a triangular microfacet) on Cu(111), by the kinks' spacing", "Kinks every 3.5 periods in the B step (close-packed, with a triangular microfacet) between the (111) terraces of fcc crystals, by the crystal"], "method": "Plane-wave PAW DFT in VASP 6.6.1, in r²SCAN+rVV10, PBEsol, RPBE and LDA, with the dataset Cu (made for PBE), a cutoff of 400 eV and 0.3 eV of first-order Methfessel–Paxton smearing, from which the energies are extrapolated to none. In rVV10, b is 11.95. PBEsol relaxed the atoms, keeping their symmetry, until no force passed 0.007 eV/Å, with rough real-space projectors and at least 12 k-points in the whole zone. Each method's energy is a single point on that structure, stretched to the method's own bulk lattice, on at least 110 k-points in PBEsol and as dense a mesh in the others. Each slab's energy includes a small correction for the truncation of its Ewald sum. The runs have no spin. There is no spin–orbit, zero-point or thermal term. No reconstruction was tried, though some real faces and edges have one.", "definitions": "At a kink a step moves sideways by one row of atoms. Its energy is that of a vicinal face with regularly kinked steps, less that of its terraces, from flat slabs, and less that of the same length of straight step, from a vicinal face with nearly the same terraces' width and thickness. It includes the kinks' interaction at this spacing. The distance between thermal kinks is an estimate for independent single kinks with no vibrational entropy: a × (1 + exp(ε/kT)/2), where a is the spacing of the edge's atoms and ε is the kink's energy. Each slab was cut from the bulk crystal with a centre of inversion, so that its two faces are alike, and no atom is held. Lengths are in Å, and atoms are listed from the outermost in. Neighbours are those within 3.03 Å as cut. An atom's move and the mean change in its distances to them are from the slab as cut. Its d centre is the mean energy of its filled d states, relative to the Fermi level.", "kink_energy_meV": {"r²SCAN+rVV10": 166, "PBEsol": 164, "RPBE": 123, "LDA": 175}, "changes_in_PBEsol's_kink_energy_in_numerical_checks": {"slabs about 12.5 Å thick in place of 18": "-6 meV (3%)", "a k-mesh about 1.25 times as coarse each way": "+6 meV (4%)"}, "mean_distance_between_thermal_kinks_nm": {"25 °C": {"r²SCAN+rVV10": 80.0, "PBEsol": 74.0, "RPBE": 15.0, "LDA": 110.0}, "200 °C": {"r²SCAN+rVV10": 7.6, "PBEsol": 7.2, "RPBE": 2.8, "LDA": 9.4}, "400 °C": {"r²SCAN+rVV10": 2.5, "PBEsol": 2.4, "RPBE": 1.3, "LDA": 2.8}}, "straight_step's_energy_at_this_thickness_meV_per_period": {"r²SCAN+rVV10": 316, "PBEsol": 305, "RPBE": 227, "LDA": 326}, "in_PBEsol": {"kinked_slabs": [{"kinks'_spacing_ang": 8.8, "terraces'_mean_width_ang": 7.3, "missing_neighbours_per_kink_beyond_the_straight_step's": 1.0, "fall_in_the_kink's_energy_by_relaxation_meV": 16, "face": "(13 15 7)", "atoms": {"Cu": 102}, "thickness_in_the_terrace's_layers": 8.7, "cell_ang": [[9.1, 0.0, 0.0], [1.75, 7.367, 0.0], [0.0, 0.0, 29.1]], "upper_face's_atoms_that_lack_neighbours": ["Cu at 7.55 7.23 22.94; 6 neighbours; moved by +0.03 -0.06 -0.17; bonds -2.9%; d centre -2.35 eV", "Cu at 9.97 6.66 22.81; 7 neighbours; moved by +0.00 -0.05 -0.14; bonds -2.0%; d centre -2.44 eV", "Cu at 3.31 6.09 22.65; 7 neighbours; moved by -0.01 -0.04 -0.12; bonds -1.9%; d centre -2.43 eV", "Cu at 5.78 5.53 22.52; 8 neighbours; moved by +0.00 -0.01 -0.09; bonds -1.1%; d centre -2.52 eV", "Cu at 8.22 4.94 22.38; 9 neighbours; moved by -0.01 -0.02 -0.05; bonds -0.8%; d centre -2.61 eV", "Cu at 1.57 4.37 22.22; 9 neighbours; moved by +0.00 -0.01 -0.04; bonds -0.8%; d centre -2.60 eV", "Cu at 4.03 3.80 22.06; 9 neighbours; moved by +0.00 +0.00 -0.03; bonds -0.7%; d centre -2.60 eV", "Cu at 6.47 3.21 21.92; 9 neighbours; moved by -0.01 -0.01 -0.01; bonds -0.5%; d centre -2.57 eV", "Cu at 8.93 2.64 21.76; 9 neighbours; moved by +0.00 +0.01 +0.00; bonds -0.6%; d centre -2.58 eV", "Cu at 2.28 2.07 21.60; 9 neighbours; moved by +0.00 +0.01 +0.01; bonds -0.5%; d centre -2.57 eV", "Cu at 4.72 1.49 21.44; 10 neighbours; moved by -0.01 +0.02 +0.02; bonds -0.3%; d centre -2.70 eV", "Cu at 7.19 0.93 21.26; 11 neighbours; moved by +0.01 +0.04 +0.01; bonds -0.4%; d centre -2.84 eV", "Cu at 0.54 0.35 21.11; 11 neighbours; moved by +0.01 +0.04 +0.03; bonds -0.3%; d centre -2.83 eV", "Cu at 4.73 7.14 20.94; 11 neighbours; moved by +0.01 +0.05 +0.03; bonds -0.2%; d centre -2.81 eV"]}], "straight_slab": {"terraces'_width_ang": 7.3, "face": "(221)", "atoms": {"Cu": 29}, "thickness_in_the_terrace's_layers": 8.7, "cell_ang": [[2.524, 0.0, 0.0], [0.0, 7.572, 0.0], [0.0, 0.0, 28.7]], "upper_face's_atoms_that_lack_neighbours": ["Cu at 0.00 6.70 22.54; 7 neighbours; moved by +0.00 -0.04 -0.13; bonds -1.8%; d centre -2.44 eV", "Cu at 1.26 4.62 22.03; 9 neighbours; moved by +0.00 +0.00 -0.06; bonds -0.8%; d centre -2.60 eV", "Cu at 0.00 2.54 21.49; 9 neighbours; moved by +0.00 +0.01 +0.00; bonds -0.5%; d centre -2.57 eV", "Cu at 1.26 0.47 20.92; 11 neighbours; moved by +0.00 +0.05 +0.02; bonds -0.3%; d centre -2.83 eV"]}}, "bulk_lattices_ang": {"r²SCAN+rVV10": {"a": 3.571}, "PBEsol": {"a": 3.57}, "RPBE": {"a": 3.677}, "LDA": {"a": 3.528}}, "run_times": ["r²SCAN+rVV10 fit of a bulk lattice, in VASP (1 atoms): 269 s on 16 vCPUs (AMD EPYC).", "PBEsol fit of a bulk lattice, in VASP (1 atoms): 50 s on 16 vCPUs (AMD EPYC).", "RPBE fit of a bulk lattice, in VASP (1 atoms): 55 s on 16 vCPUs (AMD EPYC).", "LDA fit of a bulk lattice, in VASP (1 atoms): 34 s on 16 vCPUs (AMD EPYC).", "PBEsol relaxation of a slab, in VASP, 12 runs (4 to 29 atoms): 52 to 873 s each on 16 vCPUs (AMD EPYC, Intel Xeon).", "r²SCAN+rVV10 single point of a slab, in VASP, 11 runs (4 to 29 atoms): 138 to 3,536 s each on 16 vCPUs (AMD EPYC, Intel Xeon).", "PBEsol relaxation of a slab, in VASP, 2 runs (71 to 102 atoms): 1,269 to 2,967 s each on 32 vCPUs (AMD EPYC, Intel Xeon).", "r²SCAN+rVV10 single point of a slab, in VASP (102 atoms): 23,495 s on 32 vCPUs (AMD EPYC).", "PBEsol single point of a slab, in VASP, 13 runs (4 to 29 atoms): 44 to 1,350 s each on 16 vCPUs (AMD EPYC, Intel Xeon).", "PBEsol single point of a slab, in VASP, 3 runs (71 to 102 atoms): 5,123 to 12,071 s each on 32 vCPUs (Intel Xeon).", "RPBE single point of a slab, in VASP, 11 runs (4 to 29 atoms): 45 to 2,389 s each on 16 vCPUs (AMD EPYC, Intel Xeon).", "RPBE single point of a slab, in VASP (102 atoms): 18,143 s on 32 vCPUs (AMD EPYC).", "LDA single point of a slab, in VASP, 11 runs (4 to 29 atoms): 38 to 1,328 s each on 16 vCPUs (AMD EPYC, Intel Xeon).", "LDA single point of a slab, in VASP (102 atoms): 12,679 s on 32 vCPUs (Intel Xeon)."]}